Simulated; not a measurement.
{"formula": "Mg2ZrRh", "space_group": "I4/mmm", "property": "electric field gradients and quadrupole couplings", "method": {"name": "r²SCAN", "program": "dft", "known_error": "In our tests on 74 crystals, 83 quadrupole couplings of various elements lay typically 10% from the measured ones, and within 25% four times in five, though small ones can be far off."}, "notes": ["The gradients are for atoms at rest. Vzz is the tensor's principal value of largest size. A coupling is the size of eQVzz/h, for the isotope's tabulated quadrupole moment Q (Stone, IAEA, INDC(NDS)-0833, 2021). A site's number counts its element's sites in the structure's order."], "caution": "Some of these results are doubtful; see the notes after them.", "structure": {"cell": {"a": 4.331, "c": 16.602}, "sites": [["Mg", "4c", 0, 0.5, 0], ["Mg", "4e", 0, 0, 0.1443], ["Zr", "4e", 0, 0, 0.3508], ["Rh", "4d", 0, 0.5, 0.25]], "relaxed_in": "r²SCAN", "starting_structure": "a calculated one from the Alexandria database"}, "values": {"sites": {"Mg1": {"Vzz_1e21_V_per_m2": 1.08, "asymmetry": 0.48, "Vzz_axis": "at right angles to c", "isotope": "25Mg", "quadrupole_coupling_size_MHz": 5.21, "highest_NQR_line_MHz": 1.5}, "Mg2": {"Vzz_1e21_V_per_m2": 0.04}, "Zr": {"Vzz_1e21_V_per_m2": -0.11, "asymmetry": 0.0, "isotope": "91Zr", "quadrupole_coupling_size_MHz": 0.483, "highest_NQR_line_MHz": 0.145}, "Rh": {"Vzz_1e21_V_per_m2": -1.76, "asymmetry": 0.0}}}, "ground_state": {"method": "r²SCAN", "program": "dft", "energy_above_hull_meV_per_atom": 59, "magnetic_order": "none"}, "notes_on_the_results": {"notes": ["At Zr and Rh, a coarser mesh of k-points may change the gradient by up to a quarter, or by 0.04 × 10²¹ V/m² where it is small.", "At Mg2 the asymmetry comes out as 0.00, with Vzz along c, and 25Mg's coupling and highest NQR line as 0.175 and 0.052 MHz. Only Vzz is given as a value, and it shows only that the gradient is near zero, since in a metal so small a one may be mostly the k-mesh's noise."]}, "run_times": {"this_property": ["r²SCAN single point with electric field gradients (8 atoms, 2,700 k-points): 16 s on 16 vCPUs (Intel Xeon).", "r²SCAN single point with electric field gradients (8 atoms, 1,600 k-points): 33 s on 4 vCPUs (Intel Xeon).", "Together these used 6.5 vCPU-minutes."]}}